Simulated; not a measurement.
{"formula": "SrSiH", "space_group": "R-3m", "property": "orbital make-up of the electronic states", "method": {"name": "r²SCAN, with Löwdin's projections of the states", "program": "our DFT code", "known_error": "In our tests on 61 crystals, our DFT code and VASP agreed within 0.05 eV on a centre and 1 point on a share nine times in ten, but another choice of orbitals often changes a share by 10 to 60% of itself, and typically moves a centre by 0.1 eV, or by 0.3 for an early metal's d and 0.7 for a metal's p."}, "notes": ["Our DFT code projects the states on free atoms' orbitals, made orthogonal by Löwdin's method, and our own script averages over energy, so counts and shares are approximate.", "A shell's centre is the mean energy of the middle 80% of its filled states, over all its element's atoms, and its marks are the means around their 10% and 90% points. Its count includes its share of the bonds, so a formally empty shell has one too.", "Energies are from the Fermi level, and states are counted down to −12 eV, or −17 for Si 3p. A shell may have gaps between its marks, so its centre is a mean and needn't be a level. Weight in a distant band can pull a mark far out, and the centre too.", "Densities of states are of both spins, and are converged to about 5%, except beside narrow peaks and in dips. Those at the Fermi level are averaged over about 0.1 eV, so beside a steep edge they take in its tail.", "The rest of the states lies in shells that aren't named, such as most elements' outer s, or in no orbital, as between the atoms. Most metals' empty p shells aren't projected on, so their neighbours' counts and shares take in part of that weight.", "The empty d shell of Sr is projected on for the shares, and not for the counts.", "The d shell of Sr is wide enough to take in part of the neighbours' states, so its weight at the Fermi level can be too high."], "values": {"filled_shells": {"Si 3p": {"electrons_per_atom": 3.2, "centre_eV": -3.58, "lower_mark_eV": -8.0, "upper_mark_eV": -1.2}, "H 1s": {"electrons_per_atom": 1.6, "centre_eV": -3.88, "lower_mark_eV": -4.9, "upper_mark_eV": -3.1}}, "states_at_the_fermi_level_per_eV_per_atom": 0.17, "mean_states_per_eV_per_atom_in_ranges_from_the_fermi_level": {"−1.5 to 0 eV": 0.15, "−0.3 to 0 eV": 0.11, "0 to 0.3 eV": 0.17, "0 to 1.5 eV": 0.31}, "shares_at_the_fermi_level_percent": {"Sr 4d": 42, "Si 3p": 33, "H 1s": 4, "the rest": 21}, "states_at_the_fermi_level_per_eV_per_atom_of_its_element": {"Sr 4d": 0.21, "Si 3p": 0.16, "H 1s": 0.018}}, "structure": {"cell": {"a": 4.021, "c": 25.579}, "sites": [["Sr", "6c", 0, 0, 0.0999], ["Si", "6c", 0, 0, 0.3485], ["H", "6c", 0, 0, 0.1983]], "relaxed_in": "r²SCAN", "starting_structure": "a calculated one from the Alexandria database"}, "ground_state": {"method": "r²SCAN", "program": "our DFT code", "energy_above_hull_meV_per_atom": 32, "magnetic_order": "none"}, "notes_on_the_results": {"notes": ["Within 1.5 eV of the Fermi level the density of states, per eV and atom and averaged over about 0.1 eV, is highest (0.43) at +0.70 eV. Within 1.5 eV of the Fermi level it is lowest (0.083) at −0.25 eV."]}, "run_times": {"this_property": ["Our DFT code, r²SCAN single point with density of states, 2 runs (6 atoms, 10×10×10 k-mesh, 19×19×19 k-mesh for the density of states): 16 s each on 16 vCPUs (Intel Xeon).", "Of these, the runs added for the analysis of the shells (methods run: r²SCAN) used 4.3 vCPU-minutes.", "Of these, the runs added for the analysis of the Fermi level (methods run: r²SCAN) used 4.3 vCPU-minutes.", "A calculation may also rest on runs that weren't added for it."]}}